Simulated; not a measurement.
{"formula": "FeRhNbO6", "space_group": "P4_2nm", "property": "altermagnetism and spin splitting", "method": {"name": "r²SCAN+U (U = 2.5 eV on Fe)", "program": "dft", "known_error": "Its classing of a given order agreed with a second analysis for all 137 antiferromagnets in our tests, so it is as sure as the calculated order and structure."}, "notes": ["These values belong to the calculated collinear order, which may well not be the real one, and another order would have others.", "In the calculated order, spins are parallel out to 3.05 Å, and opposed in half of the Fe–Rh pairs at 3.62 Å and in all of the Fe–Fe pairs at 4.64 Å. The real crystal's pattern can be another.", "The remaining notes are on the crystal's structure and ground state.", "r²SCAN+U can choose the wrong magnetic order, or give one to a crystal that really has none."], "caution": "The crystal's structure or ground state is in some doubt; see the notes after the results.", "structure": {"cell": {"a": 4.637, "c": 9.157}, "sites": [["Fe", "2a", 0, 0, 0], ["Rh", "2a", 0, 0, 0.3327], ["Nb", "2a", 0, 0, 0.6627], ["O", "4c", 0.1971, 0.1971, 0.1688], ["O", "4c", 0.1974, 0.1974, 0.502], ["O", "4c", 0.201, 0.201, 0.8291]], "relaxed_in": "r²SCAN+U (U = 2.5 eV on Fe)", "starting_structure": "a calculated one from the Alexandria database"}, "values": {"is_altermagnet": false, "largest_spin_moment_within_a_sphere_μB": 3.96, "best_other_order_less_best_altermagnet_meV_per_magnetic_atom": -16}, "ground_state": {"method": "r²SCAN+U", "program": "dft", "energy_above_hull_meV_per_atom": 88, "magnetic_order": "antiferromagnetic", "kind_of_order_is_decided_in_this_method": false}, "notes_on_the_results": {"notes": ["It isn't an altermagnet, since a translation takes one spin's atoms to the other's, which makes the two spins' bands the same at every k-point. Of the orders that were searched, the best altermagnet lies 16 meV per Fe or Rh atom higher.", "The remaining notes are on the crystal's structure and ground state.", "The magnetic order is undecided, since the lowest states are too close to rank with confidence.", "The crystal has moments on Rh, which has no U, and in our tests on such compounds so narrow a gap in r²SCAN+U was typically a seventh of HSE06's.", "The ground state leaves out spin–orbit coupling, which is strong on Rh, and can change or remove the moments, and with them the order and any gap."]}}